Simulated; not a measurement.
{"formula": "Ba4NiOs2O12", "space_group": "R-3m", "property": "Bader charges", "method": {"name": "r²SCAN+U (U = 2.4 eV on Ni), with Bader's analysis of the density", "program": "our DFT code", "known_error": "In our tests on over 100 crystals, our DFT code's and VASP's mean charges of an element differed by 0.01 e in the median, and by about 0.3 e at most, in perchlorates, where our DFT code's match a calculation with all the electrons."}, "notes": ["Sites are numbered by element in the order of the structure's list, and are given only where an element's atoms differ by 0.05 e or more.", "A Bader charge is not an oxidation state: in a salt it's usually smaller, and in an alloy it also counts how the atoms share the space.", "Our own script averages the atoms' charges, and gives any maximum of the density on a bond between two like atoms of a non-metal or metalloid to those atoms.", "Electrons between the atoms, as in an electride, count as an atom's unless the density has a maximum there.", "The values leave out spin–orbit coupling.", "The remaining notes are on the crystal's structure and ground state.", "The magnetic orders were compared without spin–orbit coupling, which is strong on Os, and can change which is lowest.", "r²SCAN+U can choose the wrong magnetic order, or give one to a crystal that really has none."], "caution": "The crystal's structure or ground state is in some doubt; see the notes after the results.", "values": {"mean_charges_e": {"Ba": 1.62, "Ni": 1.4, "Os": 2.7, "O": -1.11}, "charges_of_unlike_sites_e": {"O1": -1.03, "O2": -1.19}, "mean_basin_volumes_Å3": {"Ba": 21.2, "Ni": 8.8, "Os": 9.3, "O": 12.2}}, "structure": {"cell": {"a": 5.694, "c": 27.623}, "sites": [["Ba", "6c", 0, 0, 0.1304], ["Ba", "6c", 0, 0, 0.2916], ["Ni", "3a", 0, 0, 0], ["Os", "6c", 0, 0, 0.4187], ["O", "18h", 0.1565, 0.8435, 0.4547], ["O", "18h", 0.1591, 0.8409, 0.623]], "relaxed_in": "r²SCAN+U (U = 2.4 eV on Ni)", "starting_structure": "a guess, made by putting other elements into another crystal's structure, and relaxing or resizing it with learned potentials"}, "ground_state": {"method": "r²SCAN+U", "program": "our DFT code", "energy_above_hull_meV_per_atom": 0, "magnetic_order": "ferromagnetic"}, "notes_on_the_results": {"notes": ["The remaining notes are on the crystal's structure and ground state.", "The Os ions lie on a symmetry axis and, by a rough count from the net moment, may have their d level partly filled. Uniform strains that split it led to no clearly lower state, but no run started from a Jahn–Teller distortion that alternates from ion to ion. So r²SCAN+U could have missed a gap that needs such a distortion, or an order of the orbitals or charges.", "The crystal comes out as a metal with its U, which suits insulators: a U favours moments, and an order of charges or orbitals that would open a gap can be missed."]}, "run_times": {"this_property": ["Our DFT code, r²SCAN+U single point with Bader charges (19 atoms, 392 k-points, spin-polarised): 54 s on 16 vCPUs (Intel Xeon)."]}}